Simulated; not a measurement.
{"formula": "K2USnSe4", "space_group": "P2/m", "property": "altermagnetism and spin splitting", "method": {"name": "r²SCAN+rVV10", "program": "dft", "known_error": "Its classing of a given order agreed with a second analysis for all 137 antiferromagnets in our tests, so it is as sure as the calculated order and structure."}, "notes": ["The values leave out spin–orbit coupling.", "The remaining notes are on the crystal's structure and ground state.", "A partly filled 5f shell has several states in r²SCAN, and a calculation can end in one that is up to 0.1 eV per atom above the lowest, with another gap and another ranking of the magnetic orders.", "The moments on uranium are the spins alone, without the orbital moment, which opposes the spin and is usually as large or larger. The real moments on uranium, and their order, may be quite different, or they may vanish.", "r²SCAN puts the filled 5f levels of uranium too high and the empty ones too low, so the real gap may be much wider than r²SCAN's.", "With spin–orbit coupling a gap in r²SCAN+rVV10 is usually too narrow, so it needn't be nearer the real one than the gap without.", "r²SCAN+rVV10 can choose the wrong magnetic order, or give one to a crystal that really has none."], "structure": {"cell": {"a": 7.511, "b": 4.288, "c": 7.8, "beta": 107.84}, "sites": [["K", "1a", 0, 0, 0], ["K", "1e", 0.5, 0.5, 0], ["U", "1f", 0, 0.5, 0.5], ["Sn", "1g", 0.5, 0, 0.5], ["Se", "2m", 0.2252, 0, 0.7076], ["Se", "2n", 0.2445, 0.5, 0.2916]], "relaxed_in": "r²SCAN+rVV10", "starting_structure": "a calculated one from the Alexandria database"}, "values": {"is_altermagnet": false, "largest_spin_moment_within_a_sphere_μB": 2.02}, "ground_state": {"method": "r²SCAN+rVV10", "program": "dft", "energy_above_hull_meV_per_atom": 6, "magnetic_order": "antiferromagnetic"}, "notes_on_the_results": {"notes": ["In the calculated order, spins are parallel out to 4.29 Å, and opposed in all of the U–U pairs at 7.51 Å and in none at 7.80 Å. The real crystal's pattern can be another.", "It isn't an altermagnet, since a translation takes one spin's atoms to the other's, which makes the two spins' bands the same at every k-point. None of the orders that were searched is one."]}}